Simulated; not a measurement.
{"formula": "TiRuAs", "space_group": "Pnma", "property": "plasma frequency and Fermi velocity", "method": {"name": "r²SCAN", "program": "The DFT code and BoltzTraP2 26.3.1", "known_error": "In our tests on 28 metals, its plasma frequencies missed the measured ones by 13% in the median and were mostly too high, most of all in the magnets Fe and FeSn, at 1.7 and 2.6 times the measured."}, "notes": ["BoltzTraP2 interpolated the bands from 495 irreducible k-points. The sums over the Fermi surface are at 300 K, without spin–orbit coupling. The plasma frequency is Drude's, unscreened. All electrons are taken to have one mean free path λ, which isn't calculated. Correlations that make electrons heavier are left out."], "caution": "The crystal's structure or ground state is in some doubt; see the notes after the results.", "structure": {"cell": {"a": 6.273, "b": 3.916, "c": 7.301}, "sites": [["Ti", "4c", 0.028, 0.25, 0.1846], ["Ru", "4c", 0.1532, 0.25, 0.5578], ["As", "4c", 0.2623, 0.25, 0.8762]], "relaxed_in": "r²SCAN", "starting_structure": "a calculated one from the Open Quantum Materials Database"}, "values": {"plasma_frequency_eV": 2.6, "rms_fermi_velocity_1e5_m_per_s": 2.25, "resistivity_times_mean_free_path_1e-16_ohm_m2": 17.5, "lowest_plasma_frequency_eV": 2.25, "highest_plasma_frequency_eV": 3.05, "resistivity_times_mean_free_path_along_best_axis_1e-16_ohm_m2": 13.3, "resistivity_times_mean_free_path_along_worst_axis_1e-16_ohm_m2": 21.2}, "ground_state": {"method": "r²SCAN", "program": "dft", "energy_above_hull_meV_per_atom": 36, "magnetic_order": "none"}, "notes_on_the_results": {"notes": ["The plasma frequency is 3.05 eV along c, 2.43 along a and 2.25 along b, with a root mean square of 2.60. On their own k-mesh, these sums have 0.76 states per eV and atom at the Fermi level.", "The resistivity times λ is 13.3 × 10⁻¹⁶ Ω m² along c, 20.3 along a and 21.2 along b, with a harmonic mean of 17.5.", "The remaining notes are on the crystal's structure and ground state.", "Another structure of this formula, one from the Materials Project in space group Ima2, lies 16 meV per atom below the crystal."]}, "run_times": {"this_property": ["r²SCAN single point with band energies, 5 runs (12 atoms, 240 k-points): from 10 s (bands at 84 k-points) to 19 s (bands at 320 k-points) on 16 vCPUs (Intel Xeon), summing to 76 s.", "BoltzTraP2, band interpolation and Boltzmann transport, 3 runs (12 atoms): from 3 s (6 bands, 84 irreducible k-points) to 3 s (7 bands, 495 irreducible k-points) on 4 vCPUs (Intel Xeon), summing to 9 s.", "Together these used 21 vCPU-minutes."]}}